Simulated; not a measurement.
{"formula": "Rb2CoPt2Se4", "space_group": "C2/m", "property": "effective masses", "method": {"name": "r²SCAN+rVV10 without spin–orbit coupling or phonons, as the bare bands' conductivity masses, averaged over each edge's carriers at 300 K", "program": "The DFT code and BoltzTraP2 26.3.1", "known_error": "We have no test on magnets or on bands as narrow as its holes', whose masses depend strongly on the functional, and whose real carriers often hop as small polarons."}, "notes": ["A carrier's mass is the harmonic mean over directions.", "The distance to the next band is the least at one k-point, among the states within 0.1 eV of the edge.", "The masses are averaged over magnetic domains.", "The moments are held in their order, which a real crystal may have lost at 300 K. Another order, even of nearly the same energy, can halve or double a heavy mass.", "Values are capped at 50 mₑ. A heavier mass is only rough, and the interpolation's noise can make it far too light.", "The remaining notes are on the crystal's structure and ground state.", "r²SCAN's large moments can open a gap in a chalcogenide or pnictide of Fe, Co or Ni that is really a metal, as FeSe is, though a real gap may also be over twice as wide.", "r²SCAN+rVV10 can choose the wrong magnetic order, or give one to a crystal that really has none."], "caution": "Some of these results are doubtful; see the notes after them.", "values": {"electron_mass_mₑ": 1.5, "electron_masses_by_direction_mₑ": {"at 2° from [10−1]": 1.1, "along b": 1.5, "at 9° from [101]": 2.2}, "electron_density_of_states_mass_mₑ": 3.2, "effective_density_of_conduction_states_at_300_K_per_cm3": 1.4e+20, "distance_to_the_next_conduction_band_of_its_spin_eV": 0.17, "hole_mass_mₑ": 12, "hole_masses_by_direction_mₑ": {"along c": 5.0, "normal to the bc plane": 30, "along b": "over 50"}, "hole_density_of_states_mass_mₑ": 10, "effective_density_of_valence_states_at_300_K_per_cm3": 8.4e+20, "distance_to_the_next_valence_band_of_its_spin_eV": 0.11}, "structure": {"cell": {"a": 6.663, "b": 13.599, "c": 5.996, "beta": 119.73}, "sites": [["Rb", "4g", 0, 0.3506, 0], ["Co", "2a", 0, 0, 0], ["Pt", "2c", 0, 0, 0.5], ["Pt", "2d", 0, 0.5, 0.5], ["Se", "8j", 0.1752, 0.1173, 0.3318]], "relaxed_in": "r²SCAN+rVV10", "starting_structure": "a calculated one, made by putting other elements into a structure from the Materials Project or the Crystallography Open Database and relaxing it with the learned potential PET-OMat"}, "ground_state": {"method": "r²SCAN+rVV10", "program": "dft", "energy_above_hull_meV_per_atom": 48, "magnetic_order": "antiferromagnetic"}, "notes_on_the_results": {"notes": ["Holes: 4.98 mₑ along c, 29.9 normal to the bc plane and 78 along b, with a harmonic mean of 12.1. Their density-of-states mass, with all bands and valleys, is 10.4 mₑ. At the edge's own wavevector, the next band of its spin lies 0.51 eV lower. Among the states within 0.1 eV of the edge, that vertical distance falls to about 0.11 eV.", "The gap of these bands, 0.86 eV, is well under HSE06's, 1.57, but HSE06 can overstate the gaps of such compounds, so either may be the nearer.", "The magnetic cell is twice as large as the crystal's primitive cell. That folds the bands, so the next band can be the same one, brought from another wavevector.", "The remaining notes are on the crystal's structure and ground state.", "The crystal's relaxation began in space group Fmmm with 9 atoms in the primitive cell, and didn't keep that symmetry."]}, "run_times": {"this_property": ["r²SCAN+rVV10 single point with band energies, 6 runs (18 atoms, 108 k-points, spin-polarised): from 43 s (bands at 61 k-points) to 4.2 min (bands at 320 k-points) on 16 vCPUs, summing to 15 min.", "BoltzTraP2, band interpolation and Boltzmann transport (18 atoms, 14 bands, 577 irreducible k-points): 11 s on 4 vCPUs (AMD EPYC).", "Together these used 4.0 vCPU-hours."]}}